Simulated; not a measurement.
{"formula": "Cs2PbGeCl6", "space_group": "Fm-3m", "property": "band gap", "method": {"name": "HSE06, without phonons or spin–orbit coupling, but for the values that name the coupling", "program": "dft", "known_error": "In our tests on 56 compounds of Tl, Pb or Bi, HSE06 without spin–orbit coupling missed the measured gap by 0.5 eV on average, and was usually too wide."}, "notes": ["The change that spin–orbit coupling makes to the gap is from HSE06 made self-consistent with it.", "If this is a halide perovskite, its gap with the coupling is far too narrow: in our tests by 0.5 eV with germanium, and in static cubic cells by 1.1 to 2.1 with tin and 1.5 with lead."], "structure": {"cell": {"a": 10.855}, "sites": [["Cs", "8c", 0.25, 0.25, 0.25], ["Pb", "4a", 0, 0, 0], ["Ge", "4b", 0.5, 0.5, 0.5], ["Cl", "24e", 0.2594, 0, 0]], "relaxed_in": "r²SCAN+rVV10", "starting_structure": "a calculated one from the Alexandria database"}, "values": {"band_gap_eV": 1.95, "gap_type": "direct", "valence_top_at": "Γ", "conduction_bottom_at": "Γ", "least_direct_gap_eV": 1.95, "band_gap_with_spin_orbit_eV": 1.14, "least_direct_gap_with_spin_orbit_eV": 1.14}, "ground_state": {"method": "r²SCAN+rVV10", "program": "dft", "energy_above_hull_meV_per_atom": 23, "band_gap_eV": 1.57, "band_gap_with_spin_orbit_eV": 0.78, "magnetic_order": "none"}, "run_times": {"this_property": ["HSE06 single point, 2 runs (10 atoms): 4 s (16 k-points) and 6 s (3×3×3 k-mesh) on 16 vCPUs.", "HSE06+SOC single point (10 atoms, 16 k-points): 30 s on 16 vCPUs (Intel Xeon).", "Together these used 11 vCPU-minutes."]}}